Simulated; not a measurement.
{"formula": "BaPdZrS3", "space_group": "P2_1/m", "property": "Bader charges", "method": {"name": "r²SCAN, with Bader's analysis of the density", "program": "our DFT code", "known_error": "In our tests on over 100 crystals, our DFT code's and VASP's mean charges of an element differed by 0.01 e in the median, and by about 0.3 e at most, in perchlorates, where our DFT code's match a calculation with all the electrons."}, "notes": ["Sites are numbered by element in the order of the structure's list, and are given only where an element's atoms differ by 0.05 e or more.", "A Bader charge is not an oxidation state: in a salt it's usually smaller, and in an alloy it also counts how the atoms share the space.", "Our own script averages the atoms' charges, and gives any maximum of the density on a bond between two like atoms of a non-metal or metalloid to those atoms.", "Electrons between the atoms, as in an electride, count as an atom's unless the density has a maximum there."], "caution": "The crystal's structure or ground state is in some doubt; see the notes after the results.", "values": {"mean_charges_e": {"Ba": 1.46, "Pd": -0.11, "Zr": 2.09, "S": -1.14}, "charges_of_unlike_sites_e": {"S1": -1.12, "S2": -1.28, "S3": -1.03}, "mean_basin_volumes_Å3": {"Ba": 25.6, "Pd": 18.1, "Zr": 12.7, "S": 25.9}}, "structure": {"cell": {"a": 7.917, "b": 3.886, "c": 9.248, "beta": 109.28}, "sites": [["Ba", "2e", 0.2393, 0.25, 0.2761], ["Pd", "2e", 0.0833, 0.25, 0.6148], ["Zr", "2e", 0.7003, 0.25, 0.1702], ["S", "2e", 0.1004, 0.25, 0.8752], ["S", "2e", 0.5438, 0.25, 0.8654], ["S", "2e", 0.7356, 0.25, 0.4491]], "relaxed_in": "r²SCAN", "starting_structure": "a calculated one from the Alexandria database"}, "ground_state": {"method": "r²SCAN", "program": "our DFT code", "energy_above_hull_meV_per_atom": 36, "magnetic_order": "none"}, "notes_on_the_results": {"notes": ["The remaining notes are on the crystal's structure and ground state.", "The ground state's bands, in r²SCAN, touch or overlap only slightly, and that functional can close a real gap."]}, "run_times": {"this_property": ["Our DFT code, r²SCAN single point with Bader charges (12 atoms, 320 k-points): 17 s on 16 vCPUs (AMD EPYC)."]}}